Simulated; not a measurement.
{"formula": "Ba3FeO4", "space_group": "R-3c", "property": "electronic permittivity and Born charges", "method": {"name": "HSE06 perturbation theory, with the ions held, on the structure from r²SCAN+U (U = 2.5 eV on Fe), in its magnetic order and averaged over that order's domains", "program": "dft", "known_error": "In our tests of HSE06 on 15 magnetic insulators, beside four in which it gave no value or didn't finish, the electronic permittivity was typically 6% from the measured one, and no crystal's mean error was much over 10%, except in two compounds of Eu, whose values were 20 and 51% too high."}, "notes": ["The indices and the reflectance, at normal incidence, hold well below the gap and above the vibrations, and the polarisability is by Clausius and Mossotti's relation. A single permittivity is a mean over directions, and the single index and the reflectance follow from the mean electronic permittivity. The principal indices are listed lowest first, and the birefringence is their spread.", "Tensors have x along a and y in the plane of a and b, and a Born tensor is that of the atom at its site's listed position, with a row for each direction of the field. An element's sites are numbered in the structure's order.", "The structure's stability wasn't tested in HSE06.", "The remaining notes are on the crystal's structure and ground state.", "In our tests on oxides, the gap in r²SCAN with a U missed measured ones by 0.5 eV on average, and was about as often too wide as too narrow.", "r²SCAN+U can choose the wrong magnetic order, or give one to a crystal that really has none."], "values": {"electronic_permittivity": 3.93, "refractive_index": 1.98, "principal_refractive_indices": [1.972, 1.972, 2.007], "birefringence": 0.035, "reflectance_below_the_gap": 0.109, "electronic_polarisability_Å3_per_formula_unit": 17.8, "electronic_permittivity_tensor": [[3.89, 0, 0], [0, 3.89, 0], [0, 0, 4.03]], "born_charges_e": [{"site": "Ba", "mean": 2.72, "tensor": [[2.82, 0, 0], [0, 2.6, 0.17], [0, 0.11, 2.74]]}, {"site": "Fe", "mean": 1.18, "tensor": [[2.03, 0, 0], [0, 2.03, 0], [0, 0, -0.52]]}, {"site": "O1", "mean": -2.74, "tensor": [[-2.77, 0.14, 0], [-0.14, -2.77, 0], [0, 0, -2.66]]}, {"site": "O2", "mean": -2.2, "tensor": [[-2.86, 0, 0], [0, -2.05, -0.16], [0, -0.09, -1.68]]}]}, "structure": {"cell": {"a": 7.905, "c": 16.714}, "sites": [["Ba", "18e", 0.418, 0, 0.25], ["Fe", "6a", 0, 0, 0.25], ["O", "6b", 0, 0, 0], ["O", "18e", 0.7637, 0, 0.25]], "relaxed_in": "r²SCAN+U (U = 2.5 eV on Fe)", "starting_structure": "a guess, made by putting other elements into another crystal's structure, and relaxing or resizing it with learned potentials"}, "ground_state": {"method": "r²SCAN+U", "program": "dft", "energy_above_hull_meV_per_atom": 0, "magnetic_order": "antiferromagnetic"}, "run_times": {"this_property": ["HSE06 single point (32 atoms, 16 k-points, spin-polarised): 7.5 min on 16 vCPUs (Intel Xeon).", "HSE06 DFPT permittivity and Born charges with their ground state (32 atoms, 16 k-points, further k-points of its own for the field's response, spin-polarised): 14 min on 32 vCPUs (Intel Xeon).", "Together these used 9.6 vCPU-hours."]}}